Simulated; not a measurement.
{"property": "how strain changes a hop's barrier", "host": "zinc-blende ZnS", "formula": "ZnS", "defect": "an interstitial Mg", "symbol": "Mg_i", "method": "Plane-wave PAW DFT, in a supercell of 256 sites with one k-point away from Γ, Gaussian smearing of 0.01 eV and no symmetry, at 0 K and without vibrations, dispersion or spin–orbit coupling. The starts are the lowest form and the highest saddle of the lowest path for long-range travel that a search with elastic bands had found in r²SCAN, without strain and with an older build. r²SCAN relaxed the atoms to 0.005 eV/Å without strain, and to 0.01 at each strain of the series. The saddle, to twice those forces, came from a minimum-mode search that tested its curvature and order once but not its ends, and was mostly followed by relaxations across that mode and our own Newton steps along it. HSE06 and PBEsol each moved the atoms again, without strain. Each method has its own lattice and elastic constants, and its cutoff's middle is 450 eV in r²SCAN, 390 eV in HSE06 and 390 eV in PBEsol. Each relaxed cell was searched for lower electronic states. A strained one starts from the unstrained structure and magnetic order, so another form may come lower under strain. Dipoles come from the stress less the perfect supercell's, averaged over the defect's own symmetry. Charged formation energies have Kumagai and Oba's correction, with r²SCAN's static permittivity and its slope in the strain. Their dipoles take the band edge's own slope, in place of the program's estimated offset. A barrier is a plain difference of energies.", "known_error": "This kind missed its check against measurements. The main methods missed five measured migration volumes, all small, by 93% of their mean size on average. Only one was in a host with a gap, germanium, where r²SCAN has the right sign but over twice the size. No saddle's anisotropy was checked. A migration volume can depend on the supercell's size, mostly in oxides and Ge. In r²SCAN a larger supercell changed 13 of 77 migration volumes by over 10% and 0.5 Å³, with a median of 19% among those. Ten of them were among the 32 in oxides, and two among the five in Ge.", "definitions": "Strain and stress are positive in tension. The conventional cell's a lies along x and its b in the plane of x and y, and tensors are listed as xx, yy, zz, yz, xz and xy. The elastic dipole is minus the formation energy's slope in the strain, with the atoms' chemical potentials fixed. The relaxation volume is that energy's slope in the pressure, where 1 Å³ is 6.24 meV/GPa. It's the crystal's change of volume at a fixed number of sites. An atom's listed neighbours are only its nearest, and may leave out bonds that are over about a tenth longer. A charged defect's values depend on where its electrons go, and have the Fermi level tied to the valence band's top unless they name the conduction band. Where a strain splits either edge, dipoles and slopes take its mean. The barrier is the saddle's energy over the lowest form's, which needn't lie beside it, and leaves out the defect's formation. The migration dipole is the saddle's less the mean over the lowest form's orientations, and a positive migration volume means that pressure raises the barrier. Under biaxial strain the crystal is a film on the named plane with a free face, and under uniaxial stress a bar along the named direction with free sides, both by linear elasticity. Slopes are for the printed orientation under each equivalent plane or direction. The series takes at each sign the one that lowers the energy most, as if the defect could turn, and does so for the form and the saddle separately, so it gives the easiest copy of this hop, which needn't be enough for long-range travel. The barrier's slopes hold only while a strain splits the lowest form's orientations by less than kT.", "notes": ["Another form lay within 0.15 eV of the lowest, and could fall below it under strain.", "This charge needn't be the stable one at a given Fermi level."], "host_crystal": {"space_group": "F-43m", "a_b_c_Å": {"r²SCAN": [5.39, 5.39, 5.39], "HSE06": [5.425, 5.425, 5.425], "PBEsol": [5.357, 5.357, 5.357]}, "volume_per_atom_Å3": {"r²SCAN": 19.58, "HSE06": 19.96, "PBEsol": 19.21}, "bulk_modulus_GPa": {"r²SCAN": 79, "HSE06": 75, "PBEsol": 79}, "elastic_constants_in_r²SCAN_GPa": {"C11": 107, "C12": 64, "C44": 50}, "band_gap_eV": {"r²SCAN": 2.71, "HSE06": 3.28, "PBEsol": 2.09}, "gap_under_pressure_meV_per_GPa": {"r²SCAN": 58.5, "HSE06": 63.2, "PBEsol": 54.6}}, "lowest_form": {"charge": 2, "net_spin_μB": 0, "structure_in_r²SCAN": {"point_group_within_0.04_Å": "-43m", "in_words": "One Mg lies between the sites, with 4 S at 2.36 Å.", "nearest_atoms_Å": ["Mg 0.00 0.00 0.00", "S -1.36 -1.36 -1.36", "S 1.36 1.36 -1.36", "S 1.36 -1.36 1.36", "S -1.36 1.36 1.36"]}, "Bader_charges_and_volumes_in_r²SCAN": "Mg +1.67 e and 5.3 Å³; the perfect host's S -0.97 e and 26.1 Å³; the perfect host's Zn +0.97 e and 13.1 Å³", "elastic_dipole_eV": {"r²SCAN": [13.0, 13.0, 13.0, 0.0, 0.0, 0.0], "HSE06": [12.3, 12.3, 12.3, 0.0, 0.0, 0.0], "PBEsol": [12.7, 12.7, 12.7, 0.0, 0.0, 0.0]}, "relaxation_volume_Å3": {"r²SCAN": 26.4, "HSE06": 26.3, "PBEsol": 25.9}, "relaxation_volume_with_the_Fermi_level_at_the_conduction_band_Å3": {"r²SCAN": 45.2, "HSE06": 46.6, "PBEsol": 43.4}}, "saddle": {"charge": 2, "net_spin_μB": 0, "structure_in_r²SCAN": {"point_group_within_0.04_Å": "3", "in_words": "One Mg lies between the sites, with 3 S at 2.33 Å and 3 Zn at 2.71 Å. The host's other largest moves are Zn by 0.54 Å, Zn by 0.54 Å and Zn by 0.54 Å.", "nearest_atoms_Å": ["Mg 0.00 0.00 0.00", "S 0.69 0.75 -2.09", "S 0.75 -2.09 0.69", "S -2.09 0.69 0.75", "Zn -0.98 -0.58 2.46", "Zn 2.46 -0.98 -0.58", "Zn -0.58 2.46 -0.98"]}, "Bader_charges_and_volumes_in_r²SCAN": "Mg +1.67 e and 5.9 Å³", "elastic_dipole_eV": {"r²SCAN": [14.3, 14.3, 14.3, -1.8, -1.8, -1.8], "HSE06": [13.5, 13.5, 13.5, -1.7, -1.7, -1.7], "PBEsol": [13.7, 13.7, 13.7, -1.7, -1.7, -1.7]}, "relaxation_volume_Å3": {"r²SCAN": 29.1, "HSE06": 28.9, "PBEsol": 27.8}, "relaxation_volume_with_the_Fermi_level_at_the_conduction_band_Å3": {"r²SCAN": 47.9, "HSE06": 49.2, "PBEsol": 45.2}}, "hop": {"largest_moves_between_its_ends": "Mg by (1.4, 1.4, 1.4) Å", "barrier_eV": {"r²SCAN": 0.91, "HSE06": 0.92, "PBEsol": 0.84}, "migration_dipole_eV": {"r²SCAN": [1.3, 1.3, 1.3, -1.8, -1.8, -1.8], "HSE06": [1.2, 1.2, 1.2, -1.7, -1.7, -1.7], "PBEsol": [0.9, 0.9, 0.9, -1.7, -1.7, -1.7]}, "migration_volume_Å3": {"r²SCAN": 2.7, "HSE06": 2.6, "PBEsol": 1.9}, "slopes_of_the_barrier": {"meV_per_%_of_biaxial_strain": {"(0 0 1), (0 1 0), (1 0 0)": {"r²SCAN": -11, "HSE06": -10, "PBEsol": -7}}, "meV_per_%_of_strain_under_uniaxial_stress": {"[1 1 0], [0 1 1], [1 0 1]": {"r²SCAN": 12, "HSE06": 12, "PBEsol": 13}, "[1 -1 0], [1 0 -1], [0 1 -1]": {"r²SCAN": -22, "HSE06": -22, "PBEsol": -20}}}, "classical_rates_with_an_assumed_prefactor_of_1e13_per_s": {"at_400_°C": {"log10_of_hops_per_s": {"r²SCAN": 6.2, "HSE06": 6.1, "PBEsol": 6.7}, "factor_at_1_GPa_of_pressure": {"r²SCAN": 0.75, "HSE06": 0.76, "PBEsol": 0.82}, "range_of_the_methods_in_decades": 0.6}}}, "agreement_of_the_methods": "Each of the defect's volumes and slopes has 3 methods. Of the 8 that aren't close to zero, they agree on every sign, and their range is a median 9% of the largest size.", "series_in_r²SCAN": {"hydrostatic_pressure": {"volume_change_%": [-1.5, 0.0, 1.5], "pressure_GPa": [1.22, 0.0, -1.14], "lowest_form": {"mean_distance_from_Mg_to_its_4_nearest_S_Å": [2.354, 2.361, 2.369]}, "saddle": {"mean_distance_from_Mg_to_its_3_nearest_S_Å": [2.315, 2.326, 2.339]}, "barrier_eV": [0.925, 0.908, 0.886]}, "biaxial_strain_on_(0 0 1)_unless_another_is_named": {"strain_%": [-2.0, -1.0, 0.0, 1.0, 2.0], "stress_GPa": [-2.03, -0.98, 0.0, 0.92, 1.78], "volume_change_per_unit_strain": 0.8, "lowest_form": {"mean_distance_from_Mg_to_its_4_nearest_S_Å": [2.354, 2.358, 2.361, 2.365, 2.369]}, "saddle": {"mean_distance_from_Mg_to_its_3_nearest_S_Å": [2.322, 2.323, 2.326, 2.335, 2.344]}, "barrier_eV": [0.912, 0.914, 0.908, 0.891, 0.864]}, "uniaxial_stress_along_[1 1 0]_unless_another_is_named": {"strain_%": [-1.0, 0.0, 1.0], "stress_GPa": [-0.99, 0.0, 0.96], "volume_change_per_unit_strain": 0.41, "lowest_form": {"mean_distance_from_Mg_to_its_4_nearest_S_Å": [2.36, 2.361, 2.364]}, "saddle": {"direction": ["[1 1 0]", null, "[1 -1 0]"], "mean_distance_from_Mg_to_its_3_nearest_S_Å": [2.328, 2.326, 2.335]}, "barrier_eV": [0.893, 0.908, 0.88]}}, "run_times": ["r²SCAN relaxation and search for lower states of the perfect supercell, in the DFT code (256 atoms): 191 s on 32 vCPUs (AMD EPYC).", "r²SCAN relaxation and search for lower states, in the DFT code (257 atoms): 304 s on 32 vCPUs (AMD EPYC 9755).", "r²SCAN relaxations and searches for lower states under strain of the perfect supercell, in the DFT code, 4 runs (256 atoms): 303 to 923 s each on 32 vCPUs (AMD EPYC, Intel Xeon).", "r²SCAN relaxations and searches for lower states under strain, in the DFT code (257 atoms): 1,836 s on 32 vCPUs (AMD EPYC 9755).", "r²SCAN saddle search and search for lower states, in the DFT code (257 atoms): 1,173 s on 32 vCPUs (AMD EPYC 9755).", "r²SCAN saddle searches and searches for lower states under strain, in the DFT code (257 atoms): 2,225 s on 32 vCPUs (AMD EPYC 9755).", "HSE06 relaxation and search for lower states of the perfect supercell, in the DFT code (256 atoms): 50 s on one H200.", "HSE06 relaxation and search for lower states, in the DFT code (257 atoms): 60 s on one H100.", "HSE06 saddle search and search for lower states, in the DFT code (257 atoms): 70 s on one H100.", "PBEsol relaxation and search for lower states of the perfect supercell, in the DFT code (256 atoms): 278 s on 16 vCPUs (Intel Xeon).", "PBEsol relaxation and search for lower states, in the DFT code (257 atoms): 293 s on 16 vCPUs (AMD EPYC 9755).", "PBEsol saddle search and search for lower states, in the DFT code (257 atoms): 437 s on 16 vCPUs (AMD EPYC 9755)."]}